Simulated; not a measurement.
{"formula": "Sr6Rh5O15", "space_group": "R32", "property": "core-level binding energy in X-ray photoemission", "of": {"line": "Sr 3d5/2"}, "method": {"name": "HSE06 without the valence electrons' spin–orbit coupling, with a core electron taken out of one atom in a supercell of 104 atoms, and the valence electrons relaxed (ΔSCF)", "program": "dft", "known_error": "In our tests without moments, this calculation in HSE06 put 15 measured lines of elements past Ti too low by 0.4 to 2.8 eV, so only differences between one element's crystals should be set against measurements."}, "notes": ["The spins were started in the crystal's antiferromagnetic order.", "Counted from the valence band's top, an energy tells as much of that top as of the atom's charge, and a spectrum that is counted from the Fermi level would lie higher.", "The sites of Sr are numbered as the structure lists them, and a value without a site is the mean over its atoms.", "The energies are the calculation's own, with no measured line to set their scale. In the supercell, the DFT code's search for a lower state of the electrons was off. Satellites, vibrations and surfaces are left out.", "The remaining notes are on the crystal's structure and ground state.", "r²SCAN can choose the wrong magnetic order, or give one to a crystal that really has none."], "caution": "The crystal's structure or ground state is in some doubt; see the notes after the results.", "structure": {"cell": {"a": 9.666, "c": 13.062}, "sites": [["Sr", "9d", 0.6443, 0, 0], ["Sr", "9e", 0.3187, 0, 0.5], ["Rh", "3a", 0, 0, 0], ["Rh", "6c", 0, 0, 0.2083], ["Rh", "6c", 0, 0, 0.4029], ["O", "9e", 0.8361, 0, 0.5], ["O", "18f", 0.0177, 0.1744, 0.6917], ["O", "18f", 0.043, 0.872, 0.1073]], "relaxed_in": "r²SCAN", "starting_structure": "a calculated one from the Materials Project"}, "values": {"binding_energy_from_the_valence_band_top_eV": 130.47, "binding_energy_from_the_valence_band_top_by_site_eV": {"Sr1": 130.39, "Sr2": 130.55}, "counted_from": "the valence band's top"}, "ground_state": {"method": "r²SCAN", "program": "dft", "energy_above_hull_meV_per_atom": 0, "magnetic_order": "antiferromagnetic"}, "notes_on_the_results": {"notes": ["The same calculation in plain r²SCAN gives a mean of 132.82 eV. Part of that difference is the core's own, and alike in all of the element's crystals.", "The hole leaves the supercell charged. The DFT code adds 0.22 eV for its periodic images, with the electrons' permittivity of 4.9 to 22.0 that it gives in PBEsol+U.", "The remaining notes are on the crystal's structure and ground state.", "In its magnetic order, a distortion shifts atoms by up to 0.04 Å, which is averaged out in the structure that is given.", "Without a U, the gap in r²SCAN of a compound with moments on an open d shell can be several times too narrow.", "The ground state leaves out spin–orbit coupling, which is strong on Rh, and can change or remove the moments, and with them the order and any gap."]}, "run_times": {"this_property": ["HSE06 single point (52 atoms, 16 k-points, spin-polarised): 3.3 min on 16 vCPUs (Intel Xeon).", "PBEsol+U DFPT permittivity and Born charges with their ground state (52 atoms, 48 k-points, further k-points of its own for the field's response, spin-polarised): 9.4 min on 16 vCPUs (Intel Xeon).", "pydefect, image-charge correction: 1 s on 4 vCPUs (AMD EPYC).", "HSE06 ΔSCF core-level binding energy from a ground state and a core-hole run, 2 runs (104 atoms, 8 k-points, spin-polarised): 1.8 to 3.8 h each on 32 vCPUs.", "r²SCAN single point (52 atoms, 16 k-points, spin-polarised): 44 s on 16 vCPUs (Intel Xeon).", "r²SCAN ΔSCF core-level binding energy from a ground state and a core-hole run, 2 runs (104 atoms, 8 k-points, spin-polarised): 7.6 to 13 min each on 16 vCPUs (Intel Xeon).", "Together these used 187 vCPU-hours."]}}